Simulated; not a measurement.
{"formula": "Ni2AuSn4", "space_group": "R-3m", "property": "Bader charges", "method": {"name": "r²SCAN, with Bader's analysis of the density", "program": "our DFT code", "known_error": "In our tests on over 100 crystals, our DFT code's and VASP's mean charges of an element differed by 0.01 e in the median, and by about 0.3 e at most, in perchlorates, where our DFT code's match a calculation with all the electrons."}, "notes": ["Sites are numbered by element in the order of the structure's list, and are given only where an element's atoms differ by 0.05 e or more.", "A Bader charge is not an oxidation state: in a salt it's usually smaller, and in an alloy it also counts how the atoms share the space.", "Our own script averages the atoms' charges, and gives any maximum of the density on a bond between two like atoms of a non-metal or metalloid to those atoms.", "Electrons between the atoms, as in an electride, count as an atom's unless the density has a maximum there.", "The values leave out spin–orbit coupling."], "values": {"mean_charges_e": {"Ni": -0.45, "Au": -0.78, "Sn": 0.42}, "charges_of_unlike_sites_e": {"Sn1": 0.29, "Sn2": 0.55}, "mean_basin_volumes_Å3": {"Ni": 14.4, "Au": 23.9, "Sn": 21.3}}, "structure": {"cell": {"a": 4.236, "c": 26.614}, "sites": [["Ni", "6c", 0, 0, 0.0996], ["Au", "3a", 0, 0, 0], ["Sn", "6c", 0, 0, 0.2004], ["Sn", "6c", 0, 0, 0.3894]], "relaxed_in": "r²SCAN", "starting_structure": "a calculated one from the Materials Project"}, "ground_state": {"method": "r²SCAN", "program": "our DFT code", "energy_above_hull_meV_per_atom": 0, "magnetic_order": "none"}, "run_times": {"this_property": ["Our DFT code, r²SCAN single point with Bader charges (7 atoms, 722 k-points): 10 s on 4 vCPUs (AMD EPYC)."]}}